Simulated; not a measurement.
{"fragment": "H2", "formula": "H2", "face": "tetragonal WSi₂(112)", "about": "Part of a network of reactions for the thermal atomic layer deposition of WSi2 on itself. The slab was cut from the crystal at rev-vdW-DF2's lattice (a = 3.226, c = 7.858 Å), and is 8.4 Å thick, with its lowest 57% of atoms held and Si outermost. In rev-vdW-DF2 it had the lowest surface energy of 19 endings of 9 low-index faces that aren't polar, each in its smallest cell, at chemical potentials midway between those of the film's equilibria with its two neighbouring solids. In rev-vdW-DF2's tests of this slab with Cl, CO and an adatom, a finer k-mesh than the energies' moved an energy of adsorption by up to 0.005 eV (0.3%), a wider cell (where the site was the same) by 0.04 eV (2.4%), and more held layers by 0.09 eV (5.5%), where the percentages are of those energies' mean size. Its outer atoms shift off their symmetric places, in patterns that lie within 0.02 eV a cell of one another. The film is taken to be this form of the crystal, though it may grow in another, or be amorphous.", "method": "Plane-wave PAW DFT. rev-vdW-DF2 made the structures and vibrations, from starts that learned potentials proposed, and r²SCAN+rVV10, optB88-vdW and RPBE are single points on those structures. optB88-vdW is close kin to rev-vdW-DF2, so their agreement shows little, and RPBE has no dispersion, so it binds large fragments too weakly. A star marks what is adsorbed. Each fragment is alone in its cell on a clean face, where a film that grows is crowded and rough. Energies are electronic, with no zero-point energy unless they say so. The slab is W24Si60, with its lowest 48 atoms held, in a cell of 1.24 nm² by 25 Å, with a dipole correction. Its k-mesh is 2×2 shifted for structures and 3×3 for energies, which are extrapolated from a Gaussian smearing of 0.2 eV. Each energy had a search for lower electronic states. rev-vdW-DF2's also tested for a magnet, and the other methods have spin only where it found one. Free molecules and solids were relaxed in rev-vdW-DF2 too, in cells and meshes of their own, and each method has one cutoff for them and the slab. Atoms count as bonded within 1.22 times the sum of their covalent radii plus 0.1 Å, and hollows of different stacking aren't told apart. Wavenumbers are with the slab held still, so by the reduced mass the stretch of a bond to one of its atoms is too low, by up to about half where that atom is much the lighter.", "search": "The learned potential PET-MAD relaxed 40 starts, which were made by bringing the free molecule down onto the face, so a form that lies behind a barrier isn't among them. It then tried 16 changes to the lowest. Another learned potential relaxed 48 more starts. DFT relaxed 5 of the proposed structures.", "known_errors": ["Against 9 binding energies of H, O and small molecules on Ru, Rh and Ir, derived from measurements, the mean absolute error was 0.33 eV (29% of the mean size) in rev-vdW-DF2, 0.49 (43%) in r²SCAN+rVV10, 0.33 (29%) in optB88-vdW and 0.29 (25%) in RPBE. In rev-vdW-DF2, all of them were too strong. RPBE's error is mostly that of NH₃ and two alkanes, which it binds too weakly or not at all. In rev-vdW-DF2, 7 differences between them of over 0.2 eV (0.61 on average) were 25% off, and 100% had the right sign. So rev-vdW-DF2 missed our pass mark (0.2 eV and 25%, with differences under 50% off and 85% right in sign). Trends between faces are barely tested. No measured case had a halogen, a precursor or a large ligand, or was on Mo or a compound.", "A random 75 early fragments were searched again, about three times as hard and from another seed. In rev-vdW-DF2 that found a state over 0.1 eV lower (3% of a mean formation energy) in 6 of them, by at most 0.8 eV. The larger ones among them had had about 50 to 65 starts on PET-MAD, where later ones have 112."], "adsorption_energy_eV": {"reaction": "H2(g) → H2*", "rev-vdW-DF2": -0.06, "r²SCAN+rVV10": -0.06, "optB88-vdW": -0.08, "RPBE": 0.02, "range": "0.10 eV, of values near zero (0.02 eV without RPBE)", "signs": "too near zero to tell"}, "desorption": {"about": "Whole, by detailed balance with an ideal gas, assuming that every collision sticks with no barrier, on 15 sites a nm². It may react sooner. The adsorbate's atoms vibrate harmonically on a rigid slab, with imaginary modes and those under 50 cm⁻¹ raised to that, which understates the entropy of what is loosely bound.", "°C": [200, 300, 400], "rev-vdW-DF2_zero_point_change_on_adsorbing_eV": 0.03, "free_energy_of_adsorption_at_10_Pa_eV": {"rev-vdW-DF2": [0.61, 0.74, 0.87], "r²SCAN+rVV10": [0.62, 0.75, 0.88], "optB88-vdW": [0.6, 0.73, 0.85]}, "log10_rate_constant_per_s": {"rev-vdW-DF2": [11.3, 11.2, 11.2], "r²SCAN+rVV10": [11.4, 11.3, 11.2], "optB88-vdW": [11.1, 11.1, 11.1], "range": [0.3, 0.2, 0.1]}, "unbound_at_this_structure_or_too_weakly_bound_for_a_rate_in": ["RPBE"]}, "in_rev-vdW-DF2": {"bonded": "no bond to the slab", "bonds_to_the_slab_Å": "none, and the nearest contact is 3.38 Å", "own_bonds_Å": {"H1–H2": 0.75}, "bader_charge_e": -0.01, "bader_charges_e": {"H1": -0.01, "H2": -0.01}, "work_function_eV": {"clean": 4.63, "with_it": 4.62}, "largest_move_of_a_slab_atom_Å": 0.01, "wavenumbers_cm-1": "7 75 102 122 137 4261", "structure_Å": "H1 0.00 0.00 2.41; H2 -0.33 0.48 2.88"}, "run_times": ["a search for a fragment's poses with the learned potential PET-MAD (86 atoms): 230 s on 16 vCPUs (AMD EPYC).", "relaxations with a learned potential, and not DFT (86 atoms): 3 s on one shared H100.", "rev-vdW-DF2 relaxation of a slab, 6 runs (84 to 86 atoms): 26 to 277 s each on 16 vCPUs (AMD EPYC).", "rev-vdW-DF2 single point on a slab, with a search for lower electronic states, 3 runs (84 to 86 atoms): 16 to 312 s each on 16 vCPUs (AMD EPYC).", "r²SCAN+rVV10 single point on a slab, with a search for lower electronic states, 2 runs (84 to 86 atoms): 82 to 115 s each on 16 vCPUs (AMD EPYC).", "optB88-vdW single point on a slab, with a search for lower electronic states, 2 runs (84 to 86 atoms): 29 to 59 s each on 16 vCPUs (AMD EPYC).", "RPBE single point on a slab, with a search for lower electronic states, 2 runs (84 to 86 atoms): 19 to 36 s each on 16 vCPUs (AMD EPYC).", "rev-vdW-DF2 force constants of an adsorbate by finite differences in the DFT code (86 atoms): 206 s on 16 vCPUs (AMD EPYC)."]}